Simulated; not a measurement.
{"formula": "SrCaBr4", "space_group": "P2/m", "property": "one free layer's structure and bands, and the energy to peel it off the crystal", "method": {"name": "r²SCAN+rVV10, with HSE06 for the gap that is marked so", "program": "dft", "known_error": "In our tests its exfoliation energies lay within the wide scatter of measurements for three crystals and 35% under the one measurement for a fourth, the gaps of 11 monolayers were on average a fifth narrower than tunnelling spectra give on a substrate (which itself narrows them), and the ionisation energies of three dichalcogenides were within 0.15 eV of the usual values on a substrate, so that with the narrow gaps their affinities came out 0.4 to 0.6 eV too large, while wide-gap BN's ionisation energy was 1.5 eV too small. Those tests were all without HSE06."}, "notes": ["Here k is in the reciprocal vectors of the layer's cell.", "The layer's values leave out spin–orbit coupling.", "The shortest contact between the crystal's layers is Br–Br.", "The layer was relaxed with about 14 Å of vacuum between its images, keeping its symmetry, and wasn't tested for distortions or unstable vibrations. Its cell is converged to about 0.3% by its stress, with any steps made between relaxations in fixed cells.", "The space group and the ground state are the bulk crystal's, as are the sizes of the errors in the later notes, though their warnings about the method hold for the layer too.", "The remaining notes are on the crystal's structure and ground state.", "The gap of a halide in r²SCAN+rVV10 is typically 25 to 35% too narrow, by our tests."], "caution": "Some of these results are doubtful; see the notes after them.", "structure": {"free_layer": {"layer_group_in_its_standard_setting": "p2/m11", "cell": {"a": 4.365, "b": 7.601, "gamma": 90.0}, "columns": ["element", "x", "y", "height_Å"], "atoms": [["Sr", 0.0, 0.0, 0.0], ["Ca", 0.5, 0.5, 0.0], ["Br", 0.5, 0.8188, -1.589], ["Br", 0.0, 0.3457, -1.549], ["Br", 0.0, 0.6543, 1.549], ["Br", 0.5, 0.1812, 1.589]], "relaxed_in": "r²SCAN+rVV10"}, "bulk_crystal": {"cell": {"a": 6.215, "b": 4.365, "c": 7.601, "beta": 90.32}, "sites": [["Sr", "1a", 0, 0, 0], ["Ca", "1f", 0, 0.5, 0.5], ["Br", "2m", 0.2474, 0, 0.3463], ["Br", "2n", 0.2564, 0.5, 0.8203]], "relaxed_in": "r²SCAN+rVV10", "starting_structure": "a calculated one from the Alexandria database"}}, "values": {"exfoliation_energy_meV_per_Å2": 9.3, "exfoliation_energy_meV_per_atom": 52, "exfoliation_energy_from_a_better_stacking_meV_per_Å2": 10.0, "layer_band_gap_eV": 5.6, "layer_gap_is_direct": null, "layer_least_direct_gap_eV": 5.66, "layer_least_direct_gap_at": "Γ", "layer_band_gap_hse06_eV": 6.3, "layer_ionisation_energy_eV": 7.95, "layer_electron_affinity_eV": 2.35, "layer_magnetic_order": "none", "layer_thickness_between_outermost_nuclei_Å": 3.18, "layer_strain_when_freed_percent": 0.0, "layer_spacing_in_the_crystal_Å": 6.22, "shortest_contact_between_layers_Å": 3.9}, "ground_state": {"method": "r²SCAN+rVV10", "program": "dft", "energy_above_hull_meV_per_atom": 39, "magnetic_order": "none"}, "notes_on_the_results": {"notes": ["By an estimate from runs of rigid layers, the crystal would gain 0.7 meV/Å² by sliding its layers to another stacking.", "The layer's gap comes out indirect, with its valence top at a point near k = (0.12, 0.33) and its conduction bottom at S, but by under 0.1 eV, too little for the method to settle.", "In HSE06, by the DFT code, at the same positions and without spin–orbit coupling, the layer's gap is 6.30 eV, direct or nearly so. The crystal's gap in HSE06 is 5.55 eV."]}, "run_times": {"this_property": ["r²SCAN+rVV10 single point, 11 runs (6 atoms): from 6 s to 17 s (both of those: 90 k-points) on 4 vCPUs (Intel Xeon), summing to 1.8 min.", "r²SCAN+rVV10 relaxation in a fixed cell, 3 runs (6 atoms, 18 k-points, cell with vacuum, 4 steps): 17 to 25 s each on 4 vCPUs (Intel Xeon), summing to 64 s.", "r²SCAN+rVV10 single point with band energies, 2 runs (6 atoms, 18 k-points, cell with vacuum): 6 s (bands at 45 k-points) and 11 s (bands at 91 k-points) on 16 vCPUs.", "HSE06 single point with band energies, 2 runs (6 atoms): 8 s (45 k-points, bands at 1 k-point) and 24 s (15 k-points, bands at 6 k-points, cell with vacuum) on 16 vCPUs (Intel Xeon).", "Together these used 25 vCPU-minutes."]}}